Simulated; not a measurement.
{"material": "amorphous Pb₃₈Nb₃₂Bi₃₀ oxide", "nominal_atomic_percent": {"Bi": 11.41, "Nb": 12.17, "O": 61.98, "Pb": 14.45}, "how_its_cells_were_made": "The learned potential PET-MAD-S 1.6 cooled 6 melts of about 102 atoms (starting temperature 4000 to 4400 K) at 88 to 96 K/ps, with its pressure corrected to DFT's, to 45% of their starting temperature, and then to 300 K in a few ps. VASP, in r²SCAN+rVV10 without spin, then relaxed each glass's atoms and volume at 0 K. Springs kept the hot anions from pairing. So fast a quench leaves more disorder than a real glass has, and the composition may really crystallise or unmix.", "cell": "Number 6 of 6. One cell's values scatter about the glass's.", "atoms_in_the_cell": {"Bi": 12, "Nb": 12, "O": 63, "Pb": 15}, "structure": {"method": "A learned potential's quench, last relaxed in r²SCAN+rVV10 by our DFT code.", "cubic_cell_side_angstrom": 12.079, "positions_angstrom": {"Bi": [[2.24, 2.26, 1.15], [4.94, 7.09, 3.35], [5.8, 10.4, 10.38], [6.88, 2.49, 6.38], [6.57, 5.4, 9.54], [1.03, 9.47, 11.21], [9.27, 11.51, 10.91], [6.98, 3.39, 2.53], [1.0, 6.08, 5.26], [9.64, 7.75, 11.48], [8.76, 0.24, 3.49], [3.49, 10.37, 1.48]], "Nb": [[10.88, 1.63, 1.05], [3.87, 3.52, 4.38], [7.63, 5.43, 5.24], [7.77, 11.52, 7.23], [3.57, 8.55, 8.31], [0.46, 8.57, 7.79], [5.7, 11.01, 4.6], [6.87, 6.36, 0.61], [9.22, 3.85, 11.48], [0.67, 8.17, 2.35], [11.45, 12.06, 6.67], [3.09, 3.59, 9.71]], "O": [[3.23, 2.32, 11.37], [2.05, 4.49, 8.4], [9.47, 11.09, 6.7], [3.12, 9.74, 11.55], [11.46, 8.07, 9.15], [10.99, 1.83, 6.38], [0.4, 9.32, 3.88], [1.09, 9.8, 1.31], [7.4, 10.46, 8.66], [7.05, 10.13, 5.76], [10.54, 3.52, 0.99], [4.81, 4.01, 9.18], [5.46, 10.87, 0.68], [11.62, 1.39, 2.71], [8.79, 1.92, 2.28], [4.62, 7.87, 6.8], [9.98, 11.99, 0.78], [8.63, 7.11, 1.21], [6.01, 5.55, 2.2], [0.42, 1.54, 0.09], [11.71, 4.66, 6.03], [6.47, 5.31, 6.78], [7.75, 6.85, 10.89], [6.16, 0.29, 6.33], [8.6, 9.61, 11.69], [8.33, 4.75, 3.55], [2.35, 7.45, 2.23], [8.94, 6.66, 5.78], [11.7, 7.36, 6.42], [7.96, 3.89, 10.0], [2.06, 7.54, 7.35], [9.71, 2.03, 11.14], [1.39, 7.45, 11.16], [4.06, 5.46, 4.57], [4.15, 7.46, 9.63], [7.27, 11.96, 11.11], [4.74, 0.14, 10.31], [3.93, 11.39, 4.94], [4.52, 10.13, 8.39], [8.71, 4.01, 6.22], [11.89, 10.01, 6.78], [1.19, 0.26, 6.25], [6.59, 7.02, 4.68], [5.69, 5.44, 11.48], [2.57, 1.96, 8.86], [8.18, 1.14, 8.01], [1.84, 9.51, 8.88], [2.0, 3.69, 4.53], [10.32, 5.24, 11.0], [6.18, 3.69, 4.61], [11.99, 6.66, 3.59], [4.13, 2.8, 2.71], [11.37, 7.65, 1.16], [11.18, 0.27, 8.51], [6.53, 0.08, 3.38], [5.94, 7.95, 1.03], [7.97, 4.48, 0.7], [4.06, 2.46, 5.92], [3.05, 0.32, 1.02], [5.51, 9.51, 3.52], [11.0, 11.58, 4.72], [8.37, 1.57, 5.08], [2.33, 4.78, 11.08]], "Pb": [[6.88, 8.15, 6.84], [10.26, 3.1, 4.66], [2.49, 0.3, 10.4], [4.18, 5.58, 6.94], [5.61, 1.07, 0.07], [10.22, 5.73, 7.35], [0.51, 5.73, 10.0], [7.21, 9.77, 1.62], [10.05, 2.23, 8.58], [1.3, 2.86, 6.71], [3.69, 0.32, 7.0], [0.91, 11.67, 3.77], [10.27, 5.67, 2.22], [3.41, 6.74, 11.9], [10.52, 9.21, 5.04]]}}, "density": {"method": "The volume that VASP's r²SCAN+rVV10 gave after the learned potential's quench.", "known_error": "It was 4% from the measured density (root mean square) in 45 oxide glasses and dense films.", "g_per_cm3": 7.29}, "thermal_conductivity": {"method": "Calculated by the harmonic theory of Allen and Feldman, in r²SCAN+rVV10 without spin, by our plane-wave PAW DFT code. That relaxed the cell's atoms again at its volume, to 0.003 eV/Å, and found its force constants by perturbation theory, at 500 eV and Γ. They were interpolated to 4×4×4 wavevectors, with the long-ranged forces of the Born charges. A mode's diffusivity sums its couplings to the others by the heat flux, and we gave that sum's delta function a Gaussian's standard deviation of 0.78 meV, which is four spacings of the lower half of the modes. The modes have Bose–Einstein statistics, and the structure is frozen at every temperature. Anharmonicity, the long free paths of sound waves, any electrons' heat and a film's interfaces are left out.", "known_error": "It usually reads low, and it failed its check on films. For about 55 bulk oxide glasses at room temperature, it gave a median 0.8 of the measured value, and 0.65 to 1.1 for eight in ten. About a quarter of those were measured as diffusivities, which we multiplied by our own heat capacities. For 19 oxide and nitride films the median was 0.8 too, but that range was 0.5 to 1.6, and it predicted the changes between one laboratory's films no better than assuming none. In–Zn and In–Ga–Zn oxides read 0.45 to 0.75, and no oxide of Hf or Zr could be checked. Other temperatures are nearly unchecked, and the cold values can be much lower still, as Si₃N₄'s was at 100 K.", "cautions": ["Some of these results are doubtful; see the notes after them."], "at_300_k_w_per_m_k": 0.449, "along_x_y_and_z_at_300_k_w_per_m_k": [0.444, 0.488, 0.415], "by_temperature_w_per_m_k": {"100 K": 0.262, "150 K": 0.333, "200 K": 0.384, "250 K": 0.422, "300 K": 0.449, "400 K": 0.483, "500 K": 0.502, "600 K": 0.514}, "notes_on_the_results": {"cautions": ["In this cell, some interpolated modes away from Γ are imaginary, and are left out."]}}, "dielectric_response": {"method": "Perturbation theory in r²SCAN+rVV10 by our DFT code, on a shifted 2×2×2 mesh, with the ions' part from the harmonic modes at Γ. One soft mode can dominate that part in a cell.", "known_error": "These weren't themselves checked against measurements. In 356 oxide cells both constants were a median 2% above those of a method in VASP, whose static constant erred by about 25% against measured oxides. That one was 1.6 to 1.8 times too high for five of nine films with much La or Zr, and only 0.4 to 0.6 of the four highest measured constants, those of Nb₂O₅, SrTa₂O₆, LaLuO₃ and a bismuth borate.", "electronic_dielectric_constant": 4.9, "static_dielectric_constant": 28.3, "mean_born_charges_e": {"Bi": 4.07, "Nb": 5.52, "O": -2.58, "Pb": 3.15}}, "run_times": ["r²SCAN+rVV10 relaxation, perturbation theory with a field and Allen–Feldman sums in our DFT code (102 atoms): 879 s on 16 vCPUs (AMD EPYC)."]}